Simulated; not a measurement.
{"formula": "Eu3Fe5O12", "space_group": "Ia-3d", "property": "relaxed structure and ground state", "method": {"name": "r²SCAN+D4", "program": "dft", "in_general": "The crystal is relaxed with density functional theory in a plane-wave PAW code, using r²SCAN+D4, with spin. That is r²SCAN, a meta-GGA functional, with the D4 correction for dispersion forces. DFT starts from a learned potential's guess (PET-MAD or PET-OMat) where that lies near the starting structure, and from the starting structure too where the guess goes far. A few collinear magnetic orders are tried wherever a moment survives, and the relaxation keeps the starting symmetry unless such an order lowers it. All this is at 0 K, for perfectly ordered crystals, without zero-point energy, spin–orbit coupling or a Hubbard U. D4 adds an attraction between pairs of atoms, whose strength goes by their elements, their numbers of neighbours and their estimated charges, and a term for triples. For many elements the pairs' strength can change abruptly with the number of neighbours, which put steps of up to 40 meV per atom in the energies of their measured crystals as we scaled the cells. Such steps turned up with Be, Na, Mg, K, Ca, Cr, Mn, Fe, Co, Ni, Rb, Sr, Tc, Ru, Pd, In, Sn, Cs, Ba, Eu, Re, Os, Tl and Pb, though seldom with some of them. Smaller ones, of up to about 7 meV per atom, also turned up with some of the other elements, most often Mo and W.", "caveats": ["r²SCAN puts Eu's filled 4f levels too high, which narrows the gap of a compound of divalent Eu or closes it, and its volume can be 5% too small. It also binds trivalent Eu too weakly, by about 0.6 eV for each Eu atom beyond its usual error, in our test against measurement."]}, "notes": ["r²SCAN puts Eu's filled 4f levels too high, which narrows the gap of a compound of divalent Eu or closes it, and its volume can be 5% too small. It also binds trivalent Eu too weakly, by about 0.6 eV for each Eu atom beyond its usual error, in our test against measurement.", "The dispersion term of r²SCAN+D4 can change abruptly with an atom's number of neighbours. As we scaled measured crystals' cells, this put steps of up to 39 meV per atom in the energies of some with Fe, and of up to 4 meV per atom in the energies of some with Eu. We didn't check this crystal or its elements' references for such a step. One could make its cell and energy wrong."], "caution": "Some of these results are doubtful; see the notes after them.", "structure": {"cell": {"a": 12.449}, "sites": [["Eu", "24c", 0.125, 0, 0.25], ["Fe", "16a", 0, 0, 0], ["Fe", "24d", 0.375, 0, 0.25], ["O", "96h", 0.0285, 0.0541, 0.6491]], "relaxed_in": "r²SCAN+D4", "starting_structure": "a measured one from the Crystallography Open Database", "before_relaxation": {"space_group": "Ia-3d", "cell": {"a": 12.497}, "sites": [["Eu", "24c", 0.125, 0, 0.25], ["Fe", "16a", 0, 0, 0], ["Fe", "24d", 0.375, 0, 0.25], ["O", "96h", 0.0278, 0.0555, 0.6485]]}}, "values": {"volume_Å3_per_atom": 12.06, "density_g_per_cm3": 6.38, "formation_energy_eV_per_atom": -2.35, "band_gap_eV": 0.2, "least_direct_gap_eV": 0.3, "magnetic_order": "ferrimagnetic", "net_spin_moment_μB_per_formula_unit": 13.0, "largest_atomic_spin_moment_μB": 6.02}, "measured": ["Measured at an unlisted temperature: a = 12.497 Å (Izvestiya Akademii Nauk SSSR, Neorganicheskie Materialy 9, 809, 1973; COD 1525933). The relaxed volume is 1.1% smaller. In the measured cell, the relaxed fractional coordinates put every atom within 0.03 Å of its measured place."], "notes_on_the_results": {"notes": ["Relaxed Eu₃Fe₅O₁₂: space group Ia-3d, 80 atoms in the primitive cell, 12.06 Å³ per atom, 6.38 g/cm³", "Neighbours: Eu has 8 O (4 at 2.38 and 4 at 2.48 Å). Fe1 has 6 O at 2.01 Å [FeO₆ octahedron, angles 85 to 95°]. Fe2 has 4 O at 1.86 Å [FeO₄ tetrahedron, angles 100 to 115°]. O has 2 Fe at 1.86 and 2.01 Å (128° apart) and 2 Eu at 2.38 and 2.48 Å. The shortest Eu–Fe distance is 3.11 Å, Fe–Fe 3.48 Å and Eu–Eu 3.81 Å.", "Formation energy: −2.350 eV per atom, from distorted bcc Eu (space group Cmme, antiferromagnetic in r²SCAN+D4), ferromagnetic bcc Fe (space group Im-3m) and O₂ molecules.", "A moment of about 6 μB marks Eu as trivalent, or nearly so. The real trivalent ion has no moment in its ground state, since its orbital moment, which is left out here, cancels its spin. r²SCAN+D4 also puts its one empty majority-spin 4f level at or just above the Fermi level, which closes any real gap or makes it far too narrow.", "Magnetism: ferrimagnetic, with a net moment of 13.00 μB per formula unit (μ₀M = 0.628 T). Fe spins are opposed in all of the Fe1–Fe2 pairs at 3.48 Å and in none of the Fe2–Fe2 pairs at 3.81 Å. The moments within atomic spheres, whose radii are about 0.4 of each atom's shortest bond and so grow with it, are Eu 6.02, Fe1 3.78, Fe2 −3.55, O −0.12 μB.", "This is the lowest state found from 79 collinear starts. On the structure relaxed from parallel spins, rougher runs with fewer k-points give the states these energies in meV per Eu or Fe atom, by the share of pairs that are opposed: this order (all of Fe1–Fe2 at 3.50 Å, none of Eu–Eu at 3.83 Å and all of Eu–Fe2 at 3.13 Å), −172; all of Fe1–Fe2 at 3.50 Å, 2/3 of Eu–Eu at 3.83 Å and 1/3 of Eu–Fe2 at 3.13 Å, −165; all of Fe1–Fe2 at 3.50 Å, none of Eu–Eu at 3.83 Å and none of Eu–Fe2 at 3.13 Å, −163; parallel, 0; Eu opposed to Fe (none of Fe1–Fe2 at 3.50 Å, none of Eu–Eu at 3.83 Å and all of Eu–Fe2 at 3.13 Å), +2.9. With each relaxed and with the full k-points, this state lies 177 meV per Eu or Fe atom below parallel spins. The list leaves out further states, from −140 up.", "Band gap (r²SCAN+D4): 0.20 eV, from the top of the valence bands at Γ in the minority spin to the bottom of the conduction bands at Γ in the other. The least direct gap within one spin is 0.30 eV, at Γ."], "on_the_method": {"caveats": ["A moment of about 6 μB marks Eu as trivalent, or nearly so. The real trivalent ion has no moment in its ground state, since its orbital moment, which is left out here, cancels its spin. r²SCAN+D4 also puts its one empty majority-spin 4f level at or just above the Fermi level, which closes any real gap or makes it far too narrow."]}}, "run_times": {"this_calculation": ["The learned potential PET-OMat, first guess at the structure, which DFT may not use (80 atoms): 8 s on 4 vCPUs (AMD EPYC).", "r²SCAN+D4 single point, 83 runs (spin-polarised): from 22 s (80 atoms, 16 k-points, light settings) to 4.3 min (80 atoms, 3×3×3 k-mesh, light settings) on 16 vCPUs, summing to 2.1 h.", "r²SCAN+D4 relaxation, 3 runs (80 atoms, 3×3×3 k-mesh, spin-polarised): from 43 s (5 steps) to 73 s (6 steps) on 16 vCPUs (AMD EPYC), summing to 3.1 min.", "r²SCAN+D4 single point with band energies, 3 runs (80 atoms, 4×4×4 k-mesh, spin-polarised): from 66 s (bands at 2 k-points) to 3.6 min (bands at 22 k-points) on 16 vCPUs, summing to 6.7 min.", "Together these used 37 vCPU-hours."]}}